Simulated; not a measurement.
{"formula": "HfTiS4", "space_group": "C2/m", "property": "effective masses", "method": {"name": "r²SCAN+rVV10 without spin–orbit coupling or phonons, as the bare bands' conductivity masses, averaged over each edge's carriers at 300 K", "program": "The DFT code and BoltzTraP2 26.3.1"}, "notes": ["The layers lie in the bc plane.", "A carrier's mass is the harmonic mean over directions.", "The distance to the next band is the least at one k-point, among the states within 0.1 eV of the edge.", "Coordinates of k are in the reciprocal axes of the conventional cell."], "caution": "Some of these results are doubtful; see the notes after them.", "values": {"electron_mass_mₑ": 0.74, "electron_masses_by_direction_mₑ": {"along b": 0.37, "at 10° from the normal to the ab plane": 1.0, "at 10° from a": 2.4}, "electron_mass_within_layers_mₑ": 0.56, "electron_density_of_states_mass_mₑ": 1.2, "effective_density_of_conduction_states_at_300_K_per_cm3": 3.2e+19, "conduction_bottom_at": "Γ", "distance_to_the_next_conduction_band_eV": 0.21, "hole_mass_mₑ": 0.66, "hole_masses_by_direction_mₑ": {"normal to the bc plane": 0.29, "along c": 1.7, "along b": 1.8}, "hole_mass_within_layers_mₑ": 1.8, "hole_density_of_states_mass_mₑ": 2.8, "effective_density_of_valence_states_at_300_K_per_cm3": 1.2e+20, "valence_top_at": "near k = (0, 0.08, 0)", "distance_to_the_next_valence_band_eV": 0.01}, "structure": {"cell": {"a": 13.117, "b": 3.528, "c": 6.107, "beta": 117.63}, "sites": [["Hf", "2a", 0, 0, 0], ["Ti", "2d", 0, 0.5, 0.5], ["S", "4i", 0.1209, 0, 0.7768], ["S", "4i", 0.3764, 0, 0.6996]], "relaxed_in": "r²SCAN+rVV10", "starting_structure": "a calculated one from the Alexandria database"}, "ground_state": {"method": "r²SCAN+rVV10", "program": "dft", "energy_above_hull_meV_per_atom": 18, "magnetic_order": "none"}, "notes_on_the_results": {"notes": ["HSE06 puts the valence top at Γ, so the holes' masses may differ from these.", "The gap of these bands, 0.56 eV, is well under HSE06's with spin–orbit coupling, 1.08, so a light band's mass is probably too light.", "The remaining notes are on the crystal's structure and ground state.", "At its size, the gap in r²SCAN+rVV10 is typically 20 to 40% too narrow, by our tests, and can be under half the real one."], "on_the_method": {"known_error": "These bands' gap is far from HSE06's, which our tests don't cover, and a light band's mass can then be off by a factor of two or more."}}, "run_times": {"this_property": ["r²SCAN+rVV10 single point with band energies, 2 runs (6 atoms, 200 k-points): 8 s (bands at 1 k-point) and 14 s (bands at 121 k-points) on 4 vCPUs (AMD EPYC).", "r²SCAN+rVV10 single point with band energies, 4 runs (6 atoms, 200 k-points): from 6 s (bands at 320 k-points) to 8 s (bands at 258 k-points) on 16 vCPUs (AMD EPYC), summing to 29 s.", "BoltzTraP2, band interpolation and Boltzmann transport (6 atoms, 5 bands, 639 irreducible k-points): 6 s on 4 vCPUs (AMD EPYC).", "Together these used 9.6 vCPU-minutes."]}}